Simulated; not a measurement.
{"material": "amorphous SiO₂/largely crystalline HfO₂ with an oxide layer of 50% Ho and 50% Lu", "family": "dipole layers between amorphous silica and largely crystalline hafnia", "design": {"dopant": "Lu", "codopant": "Ho", "share": 50}, "added_cations_1e14_per_cm2": {"Ho": 3.63, "Lu": 3.63}, "method": "Learned potentials made this structure. NEP89 quenched the two films, and PET-MAD relaxed them, and then, with every mass set to 25 u, melted the middle of the stack at 5000 K, held it at 3200 K for 4.5 ps, cooled it to 1400 K in 9 ps and then to 100 K, and relaxed it. r²SCAN in our DFT code at 500 eV (PAW, Γ point, dipole correction) then relaxed it for up to 12 steps, towards 0.12 eV/Å. Atoms tagged 0 stayed where the potentials put them, and those tagged 2 moved as one body. The undoped stacks' and crystalline oxides' values were calculated beforehand in our DFT code, with the same PAW files. A threshold shift is the vacuum step of a blank, which is the same stack with a layer of HfO₂, less this stack's. The learned potential is poor for open 4f shells, so it melted Y in place of Ho, and only the DFT relaxation tells the two apart. There Ho is trivalent, with its 4f electrons held in the core, so their levels are left out of the gap.", "check_against_measurements": "This method missed its check: for six elements, differences between mean shifts were 0.32 V off, where 0.25 was allowed and predicting no change gives 0.44. That supports a large change's direction, and not its size. The other quantities are unchecked. No measured shift was compared for Ho. No measured shift was compared for Lu.", "limits": "There is no silicon channel, gate metal or fixed charge, and the layer was put at the interface by hand. The potentials have no explicit long-range electrostatics. PET-MAD's energies favour large dipoles more than r²SCAN's do, so it probably exaggerates differences between layers. The slab's free faces can set its gap. The melt's height is fixed by an assumed volume for each oxide, which the added thickness mostly repeats.", "note": "This is one small glass. Its step scatters from glass to glass by 0.6 to 1.2 V, depending on the layer, so only the mean of many is a prediction. A state's shares are as our DFT code divides it among the atoms, and another division would give other shares.", "caution": "Some of these results are doubtful; see the notes after them.", "zero_of_the_shifts": "The blank only adds HfO₂ to HfO₂, which should shift nothing, yet its vacuum step lies 0.26 ± 0.05 V from that of the stack with no layer, for an unknown cause. So the zero of these shifts is unsure by about that much, and those from the blank were mostly more negative than the measured ones. This layer's mean shift is negative from the blank and positive from the stack with no layer, so the calculation doesn't show which way it moves a threshold.", "threshold_shift_of_all_cells_V": {"mean": -0.219, "standard_error": 0.072, "cells": 128, "mean_from_the_stack_with_no_layer": 0.046}, "r2SCAN": {"vacuum_step_hafnia_less_silica_eV": -0.919, "slab_gap_eV": 4.19, "highest_filled_state_shares": {"Si": 0.0, "O": 0.87, "Hf": 0.03, "Lu": 0.09, "Ho": 0.01}, "lowest_empty_state_shares": {"Si": 0.0, "O": 0.39, "Hf": 0.61, "Lu": 0.0, "Ho": 0.0}, "threshold_shift_V": -0.328, "largest_force_left_eV_per_angstrom": 0.11, "dopants": {"Ho": {"effective_coordination_number": 5.28, "oxygen_bond_angstrom": 2.253, "share_of_its_oxygens_on_Si": 0.25, "share_of_its_oxygens_on_Hf": 0.56}, "Lu": {"effective_coordination_number": 4.71, "oxygen_bond_angstrom": 2.171, "share_of_its_oxygens_on_Si": 0.29, "share_of_its_oxygens_on_Hf": 0.53}}, "Si_O_Si_bridges": 45, "oxygens_on_one_Si": 6, "O_O_bonds": 0}, "structure_from_the_learned_potentials": {"cell_angstrom": [10.5, 10.5, 29.0], "elements": "Si O O O O O O Si O Si O O Si O Si Si O O O O O O O Si O Si Si Si O Si O O Si O Si O O O Si Si O O O O O O Si Si O O O O O O Si Si O O O O O Si Si O O O O Si O Si O Si Hf O O Hf O O Hf Hf Hf O O Hf O O Hf O O O O O O Hf Hf O O Hf O O O O O O O O Hf O O Hf O O Hf Hf O O Hf O O O O O O Hf O Hf O O O Hf O O O Hf Hf Hf Hf O O O O O Hf Hf Lu O O Ho O O Lu O O Ho O Lu O O Ho O Lu O Ho O", "tags": "11101010101011101001100101010110001111101001011000011100110100110100000121111222111222112121221211121112111222122122121122212111121221212121222211111111111111111111", "positions_angstrom": [[7.261, 3.94, 11.92], [4.083, 9.002, 9.961], [2.101, 5.083, 11.2], [4.388, 4.452, 6.089], [2.653, 7.721, 11.782], [7.135, 4.186, 6.022], [2.313, 2.439, 11.858], [8.097, 5.47, 6.398], [6.274, 2.667, 12.061], [2.338, 1.19, 5.833], [6.339, 1.279, 9.84], [5.652, 2.505, 7.466], [5.319, 8.034, 9.603], [6.748, 8.814, 9.886], [1.762, 6.368, 12.202], [0.326, 8.301, 8.458], [5.937, 7.979, 12.507], [5.387, 7.601, 8.067], [7.51, 8.94, 7.0], [6.877, 0.042, 12.169], [9.843, 7.508, 16.514], [2.685, 3.723, 7.801], [7.8, 0.941, 7.591], [1.402, 3.615, 11.15], [9.202, 10.196, 5.445], [6.014, 1.205, 11.428], [0.176, 9.542, 5.776], [9.863, 4.118, 13.484], [9.549, 5.746, 5.697], [3.057, 1.208, 11.111], [7.696, 6.481, 9.962], [5.148, 8.707, 5.805], [6.307, 1.23, 8.238], [0.181, 9.492, 7.39], [2.602, 8.845, 10.625], [6.714, 5.418, 12.314], [9.438, 8.36, 9.288], [5.143, 6.668, 10.461], [7.39, 5.113, 9.149], [5.132, 10.328, 6.061], [8.335, 3.618, 13.116], [1.743, 5.409, 5.861], [5.978, 4.854, 8.303], [0.059, 3.854, 12.034], [0.517, 6.892, 7.668], [3.34, 1.645, 9.557], [5.456, 6.458, 12.044], [0.481, 6.482, 6.094], [0.49, 7.967, 5.308], [2.345, 2.781, 5.376], [3.814, 0.568, 5.516], [4.254, 5.824, 12.814], [1.563, 8.493, 9.449], [9.488, 5.591, 14.228], [2.765, 4.144, 6.231], [6.256, 7.944, 6.736], [7.64, 3.994, 10.316], [4.081, 5.984, 18.471], [8.501, 5.274, 7.973], [4.48, 0.881, 11.787], [6.557, 0.323, 5.398], [7.849, 10.387, 6.329], [7.18, 9.016, 12.597], [2.216, 10.317, 11.225], [1.267, 0.123, 5.204], [1.152, 2.959, 9.642], [5.297, 0.058, 7.687], [2.272, 2.344, 8.547], [1.971, 1.234, 7.417], [5.749, 4.013, 6.912], [7.004, 6.656, 6.118], [8.149, 8.001, 10.132], [9.889, 2.12, 23.361], [2.688, 4.428, 16.245], [6.623, 4.75, 17.793], [0.19, 5.61, 19.697], [1.815, 7.434, 20.063], [3.491, 3.868, 23.788], [2.048, 7.367, 22.266], [4.639, 5.616, 23.354], [2.885, 3.985, 18.188], [3.711, 9.23, 17.52], [9.313, 9.35, 18.542], [9.887, 5.619, 23.37], [5.889, 5.618, 21.769], [5.931, 0.366, 23.735], [0.411, 2.321, 19.743], [1.592, 0.354, 16.334], [8.739, 7.37, 23.796], [2.312, 7.275, 16.203], [8.742, 0.376, 23.796], [7.843, 8.882, 14.061], [8.74, 3.867, 23.791], [4.638, 9.114, 23.36], [0.325, 8.92, 19.795], [0.638, 9.112, 21.784], [6.989, 3.759, 20.135], [8.244, 3.706, 18.456], [4.645, 7.735, 15.08], [0.682, 3.87, 23.734], [6.975, 6.97, 19.648], [7.24, 6.922, 16.359], [9.665, 3.885, 20.017], [3.166, 9.116, 21.972], [1.431, 5.66, 18.12], [9.34, 1.827, 18.542], [2.783, 7.465, 18.105], [8.418, 2.12, 21.972], [0.682, 0.369, 23.734], [7.304, 7.369, 22.262], [1.31, 9.019, 18.073], [3.49, 7.367, 23.786], [9.889, 9.118, 23.371], [5.755, 5.375, 19.494], [8.417, 9.121, 21.985], [3.163, 5.617, 21.971], [7.908, 0.306, 18.239], [0.645, 2.118, 21.778], [1.294, 2.585, 17.957], [9.662, 7.305, 19.906], [0.637, 5.622, 21.782], [3.169, 2.116, 21.977], [5.932, 3.874, 23.734], [5.484, 1.904, 19.71], [3.491, 0.365, 23.79], [2.745, 0.388, 18.177], [1.321, 0.408, 19.889], [4.459, 3.661, 19.522], [1.763, 3.905, 20.096], [7.305, 0.37, 22.268], [8.67, 3.436, 16.469], [8.416, 5.62, 21.981], [5.93, 7.364, 23.73], [8.222, 7.438, 18.08], [7.302, 3.87, 22.262], [0.048, 9.371, 16.385], [4.637, 2.117, 23.367], [9.158, 0.318, 16.318], [5.891, 2.124, 21.784], [7.149, 0.566, 20.085], [0.681, 7.369, 23.744], [5.892, 9.113, 21.777], [2.053, 3.867, 22.262], [2.054, 0.366, 22.263], [10.393, 2.089, 16.31], [8.446, 8.395, 11.71], [0.195, 3.379, 14.647], [0.77, 5.695, 15.885], [6.576, 1.871, 17.868], [5.582, 4.106, 15.177], [7.43, 4.974, 15.631], [0.67, 8.95, 14.54], [9.185, 5.504, 18.17], [5.278, 2.1, 16.029], [0.255, 6.885, 11.933], [9.778, 7.691, 13.534], [4.974, 0.078, 15.283], [3.753, 2.081, 17.504], [3.918, 5.692, 14.896], [6.981, 9.182, 17.601], [6.319, 8.797, 15.637], [1.818, 6.022, 13.818], [3.121, 9.232, 15.211], [4.061, 0.601, 19.69]]}, "structure_after_r2SCAN": {"cell_angstrom": [10.5, 10.5, 29.0], "elements": "Si O O O O O O Si O Si O O Si O Si Si O O O O O O O Si O Si Si Si O Si O O Si O Si O O O Si Si O O O O O O Si Si O O O O O O Si Si O O O O O Si Si O O O O Si O Si O Si Hf O O Hf O O Hf Hf Hf O O Hf O O Hf O O O O O O Hf Hf O O Hf O O O O O O O O Hf O O Hf O O Hf Hf O O Hf O O O O O O Hf O Hf O O O Hf O O O Hf Hf Hf Hf O O O O O Hf Hf Lu O O Ho O O Lu O O Ho O Lu O O Ho O Lu O Ho O", "tags": "11101010101011101001100101010110001111101001011000011100110100110100000121111222111222112121221211121112111222122122121122212111121221212121222211111111111111111111", "positions_angstrom": [[7.172, 3.908, 11.874], [4.073, 8.971, 9.998], [1.985, 5.058, 11.077], [4.388, 4.452, 6.089], [2.547, 7.683, 11.764], [7.135, 4.186, 6.022], [2.281, 2.436, 11.824], [8.097, 5.47, 6.398], [6.124, 2.687, 11.984], [2.338, 1.19, 5.833], [6.339, 1.258, 9.833], [5.652, 2.505, 7.466], [5.313, 8.025, 9.603], [6.736, 8.82, 9.86], [1.632, 6.316, 12.106], [0.326, 8.301, 8.458], [5.879, 7.961, 12.488], [5.387, 7.601, 8.067], [7.51, 8.94, 7.0], [6.831, 0.053, 12.162], [9.678, 7.31, 16.27], [2.685, 3.723, 7.801], [7.8, 0.941, 7.591], [1.338, 3.572, 11.082], [9.202, 10.196, 5.445], [5.954, 1.192, 11.404], [0.176, 9.542, 5.776], [9.767, 3.969, 13.368], [9.549, 5.746, 5.697], [3.02, 1.193, 11.088], [7.697, 6.486, 9.952], [5.148, 8.707, 5.805], [6.307, 1.23, 8.238], [0.181, 9.492, 7.39], [2.576, 8.826, 10.624], [6.694, 5.4, 12.326], [9.438, 8.367, 9.283], [5.16, 6.645, 10.435], [7.384, 5.124, 9.142], [5.132, 10.328, 6.061], [8.241, 3.46, 13.024], [1.743, 5.409, 5.861], [5.978, 4.854, 8.303], [-0.037, 3.752, 11.919], [0.517, 6.892, 7.668], [3.345, 1.654, 9.55], [5.412, 6.425, 12.025], [0.481, 6.482, 6.094], [0.49, 7.967, 5.308], [2.345, 2.781, 5.376], [3.814, 0.568, 5.516], [4.187, 5.735, 12.695], [1.584, 8.486, 9.41], [9.392, 5.42, 14.092], [2.765, 4.144, 6.231], [6.256, 7.944, 6.736], [7.603, 3.992, 10.294], [3.884, 5.754, 18.257], [8.501, 5.274, 7.973], [4.431, 0.83, 11.759], [6.557, 0.323, 5.398], [7.849, 10.387, 6.329], [7.121, 9.016, 12.563], [2.169, 10.309, 11.186], [1.267, 0.123, 5.204], [1.107, 2.896, 9.591], [5.297, 0.058, 7.687], [2.272, 2.344, 8.547], [1.971, 1.234, 7.417], [5.749, 4.013, 6.912], [7.004, 6.656, 6.118], [8.138, 8.01, 10.109], [9.618, 1.877, 23.13], [2.51, 4.205, 16.058], [6.425, 4.529, 17.564], [-0.044, 5.376, 19.465], [1.575, 7.192, 19.85], [3.22, 3.626, 23.556], [1.778, 7.125, 22.035], [4.369, 5.374, 23.122], [2.676, 3.76, 17.987], [3.512, 9.002, 17.336], [9.11, 9.145, 18.307], [9.616, 5.376, 23.138], [5.618, 5.375, 21.538], [5.66, 0.124, 23.504], [0.188, 2.088, 19.52], [1.391, 0.149, 16.168], [8.469, 7.128, 23.565], [2.138, 7.036, 16.035], [8.472, 0.133, 23.564], [7.753, 8.839, 14.028], [8.47, 3.625, 23.56], [4.367, 8.872, 23.128], [0.104, 8.686, 19.566], [0.368, 8.87, 21.553], [6.762, 3.507, 19.9], [8.036, 3.471, 18.229], [4.424, 7.505, 14.932], [0.411, 3.628, 23.503], [6.761, 6.732, 19.416], [7.072, 6.705, 16.11], [9.439, 3.652, 19.782], [2.896, 8.873, 21.741], [1.227, 5.432, 17.915], [9.124, 1.584, 18.337], [2.593, 7.238, 17.923], [8.148, 1.878, 21.741], [0.412, 0.126, 23.503], [7.034, 7.127, 22.031], [1.114, 8.782, 17.867], [3.22, 7.124, 23.555], [9.619, 8.876, 23.14], [5.546, 5.136, 19.268], [8.147, 8.879, 21.754], [2.892, 5.375, 21.739], [7.681, 0.085, 18.0], [0.375, 1.875, 21.547], [1.09, 2.369, 17.748], [9.435, 7.079, 19.636], [0.366, 5.379, 21.551], [2.899, 1.874, 21.746], [5.661, 3.631, 23.503], [5.274, 1.679, 19.468], [3.221, 0.123, 23.559], [2.556, 0.153, 17.996], [1.108, 0.173, 19.676], [4.241, 3.436, 19.309], [1.529, 3.673, 19.883], [7.034, 0.128, 22.036], [8.474, 3.19, 16.247], [8.146, 5.378, 21.75], [5.66, 7.121, 23.499], [8.018, 7.222, 17.861], [7.031, 3.628, 22.031], [-0.143, 9.187, 16.219], [4.367, 1.875, 23.135], [8.962, 0.119, 16.11], [5.621, 1.881, 21.552], [6.924, 0.344, 19.845], [0.41, 7.127, 23.513], [5.621, 8.871, 21.546], [1.782, 3.624, 22.03], [1.784, 0.124, 22.032], [10.217, 1.868, 16.11], [8.393, 8.404, 11.686], [0.107, 3.228, 14.516], [0.619, 5.48, 15.727], [6.359, 1.651, 17.613], [5.373, 3.88, 14.976], [7.225, 4.73, 15.43], [0.568, 8.777, 14.388], [8.981, 5.269, 17.92], [5.036, 1.876, 15.813], [0.13, 6.834, 11.838], [9.615, 7.538, 13.494], [4.753, -0.148, 15.109], [3.558, 1.845, 17.315], [3.746, 5.477, 14.743], [6.763, 8.938, 17.418], [6.096, 8.563, 15.459], [1.695, 5.856, 13.681], [2.909, 9.001, 15.062], [3.85, 0.375, 19.499]]}, "notes_on_the_results": {"known_limit": "Where our DFT code holds a lanthanide's 4f shell in the core, it uses pslibrary's PAW files with an added f projector. That projector was set by agreement with VASP, so a repeat in VASP isn't wholly independent. "}, "run_times": ["melt and quench of 2 cells with the learned potential PET-MAD, 64 runs (164 atoms): 3,390 to 8,119 s each on 4 vCPUs (AMD EPYC).", "r²SCAN relaxation in our DFT code, 128 runs (164 atoms): 139 to 1,400 s each on 16 vCPUs (AMD EPYC, Intel Xeon).", "HSE06 single point in our DFT code, 4 runs (164 atoms): 642 to 1,086 s each on 16 vCPUs (AMD EPYC, Intel Xeon)."]}